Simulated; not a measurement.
{"material": "amorphous Ga₂O₃", "defect": "Zn in place of Ga", "method": "These results are calculated by density functional theory, in the hybrid HSE06 unless a key names another functional. The film is modelled by 6 periodic cells, with no surface, which were chosen from 8 for a low energy and a wide gap. First the learned potential PET-MAD-S 1.6 quenched them from the melt at about 50 K/ps, with springs to keep hot anions from pairing. r²SCAN then aged each by keeping whichever of over 100 local disturbances lowered it, and r²SCAN+rVV10 relaxed it to zero stress. Plain r²SCAN then relaxed its atoms once more. Each site is a random Ga atom of a cell. The film only relaxes about the defect, and isn't melted or annealed with it, so an impurity that was there during growth may be bonded otherwise. Our plane-wave PAW DFT code relaxed each charge at fixed volume and spin, first in r²SCAN (500 eV) from distorted starts and from the neighbouring charges' structures, and then in HSE06 (450 eV) from the best of those, at the k-point (¼, ¼, ¼), with Γ too for the band edges. Spin–orbit coupling and zero-point motion are left out. Charged cells have Kumagai and Oba's correction, and vertical levels that of Gake et al., both in our own code, with the film's dielectric constants from perturbation theory in r²SCAN, at Γ in one to three of its cells.", "known_error": "In our tests, mostly on vacancies, H and main-group guests in oxides and nitrides, a site's thermodynamic level in HSE06 moved by 0.05 eV in VASP at the same structures (root mean square), by 0.2 in a cell four times as large, and by 0.2 with 60% more starts, which moved a mean of six sites by 0.1. Most hardly moved, and a few by 1 eV or more. Those starts moved HSE06's vertical levels by 0.4 eV, and formation energies in both HSE06 and r²SCAN by 0.2, apart from two sites in Si₃N₄. Where we compared them, HSE06's gaps of such cells lay from about 1.5 eV under measured ones (SiO₂ and AlN) to about 1 over (Nb₂O₅), so whether a level near an edge is in a real film's gap isn't settled.", "check_against_measurements": "In HSE06, eleven vertical levels in amorphous oxides were 0.9 eV from measured absorption, photoemission and detrapping energies (root mean square), which misses our bar of 0.6, though an absorption also has the attraction that these leave out. The error in a change was 1.2 eV, against 2.1 for predicting none. HSE06's thermodynamic levels in two silicate glasses failed against redox potentials in melts: under 80% of pairs were in order, and changes were worse than predicting none. A melt compensates each charge and these cells don't, and the errors follow the defect's charge, by about 1 eV for each unit.", "definitions": "A level is the Fermi level at which two relaxed charges are equal in energy, whatever barrier lies between them. A vertical level keeps the atoms of its first charge, and has no attraction between electron and hole. Each method's edges are its own highest filled and lowest empty levels of the same cell with nothing added. They can be tail states, and they and the film's own traps can lie on the miscoordinated atoms that a fast quench leaves. U is the level at which a charge gains an electron less that at which it loses one. It is given only at sites where every carrier is on or beside the defect, and the spin on the Zn changes in both steps with no bond between anions made or broken, so its mean needn't be the difference of the mean levels. A carrier counts as spread if under about half of it lies in a sphere of 15 atoms' volume. So small a cell can't hold a shallow, hydrogen-like state. A state with no unpaired electron is spin-restricted. Each method has its own state of each charge, which is the lowest that it found, except that one with a spread carrier has to be 0.7 eV lower to count, and one with a carrier trapped elsewhere 0.5 eV. Charges that weren't tried can be lower, as the film itself can trap further carriers. A bond is any contact within 0.45 Å of the covalent radii's sum that no third atom bridges at over 80°. Formation energies have the Fermi level at the method's own valence edge, and exchange atoms with hcp Zn and α-Ga. They leave out what the glass itself gained, where undoing the defect shows a gain. If the Zn held all the change, its formal valence would be the charge plus 3. An atom's spin or share is that in its Voronoi cell.", "charges_tried": ["0", "−1"], "site": "6 of 6", "place_angstrom": [8.33, 4.07, 7.97], "bonds_of_the_Ga_that_was_there_in_r2scan": "O at 1.82, O at 1.84, O at 1.87, O at 1.95, O at 2.19 Å", "the_host_cells_atoms_by_number_of_bonds_in_r2scan": {"Ga": {"4": 22, "5": 18, "6": 2}, "O": {"2": 3, "3": 56, "4": 4}}, "structure_before_relaxing_made_from_the_r2scan_host": {"lattice_angstrom": [[10.767, -0.296, 0.068], [-0.297, 10.896, -0.041], [0.068, -0.041, 10.843]], "positions_angstrom": {"Ga1": [1.14, 9.29, 4.59], "Ga2": [8.13, 7.17, 9.25], "Ga3": [4.79, 4.86, 0.23], "Ga4": [2.76, 0.01, 2.78], "Ga5": [1.93, 0.48, 8.75], "Ga6": [10.46, 2.01, 8.88], "Ga7": [9.62, 10.47, 2.36], "Ga8": [2.63, 6.65, 9.75], "Ga9": [4.43, 1.13, 6.6], "Ga10": [5.37, 4.27, 3.19], "Ga11": [-0.05, 8.77, 7.74], "Ga12": [5.37, 4.88, 6.39], "Ga13": [1.69, 6.55, 6.71], "Ga14": [5.57, 1.28, 2.25], "Ga15": [6.08, 7.31, 3.98], "Ga16": [6.95, 11.04, 4.67], "Ga17": [4.02, 10.32, 0.0], "Ga18": [9.45, 6.31, 5.85], "Ga19": [8.25, 4.19, 0.0], "Ga20": [6.28, 8.05, 6.69], "Ga21": [5.65, 3.15, 8.64], "Ga22": [2.65, 7.14, 3.75], "Ga23": [8.39, 2.48, 2.87], "Ga24": [3.41, 2.12, 11.18], "Ga25": [9.33, 2.96, 5.45], "Ga26": [10.01, 5.32, 2.82], "Ga27": [4.48, 9.49, 4.92], "Ga28": [5.53, 7.92, 10.11], "Ga29": [7.33, 6.42, 1.52], "Ga30": [8.85, 9.33, 5.57], "Ga31": [0.51, 1.8, 3.92], "Ga32": [7.67, 0.89, 7.79], "Ga33": [1.18, 8.7, 1.13], "Ga34": [2.63, 3.78, 7.97], "Ga35": [0.85, 4.3, 10.81], "Ga36": [6.8, 9.46, 1.71], "Ga37": [7.45, 1.35, 10.71], "Ga38": [3.2, 9.1, 7.88], "Ga39": [9.34, 10.01, 10.29], "Ga40": [2.76, 3.79, 5.13], "Ga41": [2.18, 4.18, 2.38], "O42": [0.66, 10.89, 3.37], "O43": [6.39, 8.95, 4.95], "O44": [4.17, 9.08, 9.45], "O45": [4.62, 4.16, 4.86], "O46": [1.85, 3.05, 0.83], "O47": [8.11, 0.2, 9.44], "O48": [8.92, 5.49, 1.32], "O49": [6.5, -0.11, 2.95], "O50": [2.04, 2.83, 3.69], "O51": [9.03, 2.27, 7.66], "O52": [2.38, 5.37, 3.85], "O53": [0.07, 2.28, 5.57], "O54": [6.5, 7.65, 8.47], "O55": [3.31, 2.58, 6.48], "O56": [-0.04, 7.01, 7.15], "O57": [5.67, 0.92, 0.41], "O58": [4.03, 4.42, 1.88], "O59": [1.33, 8.23, 2.96], "O60": [5.92, 6.48, 5.75], "O61": [3.74, 1.43, 2.11], "O62": [6.7, 3.9, 7.17], "O63": [8.67, 10.06, 3.92], "O64": [8.17, 10.5, 0.97], "O65": [7.73, 10.59, 6.42], "O66": [5.39, 0.42, 5.21], "O67": [0.04, 0.58, 9.38], "O68": [8.01, 1.86, 4.66], "O69": [8.22, 2.55, 1.02], "O70": [10.43, 9.47, 0.98], "O71": [10.1, 3.4, 10.07], "O72": [6.35, 2.79, 2.83], "O73": [1.39, 9.46, 8.58], "O74": [2.65, 9.86, 1.26], "O75": [4.5, 3.23, 10.19], "O76": [6.45, 5.7, 3.11], "O77": [9.35, 8.56, 9.07], "O78": [8.32, 7.74, 6.36], "O79": [4.35, 6.46, 10.46], "O80": [1.32, 7.36, -0.02], "O81": [1.92, 4.76, 6.51], "O82": [9.19, 4.58, 6.39], "O83": [7.26, 7.95, 2.61], "O84": [0.71, 5.12, 1.68], "O85": [3.22, 0.03, 7.41], "O86": [4.56, 8.86, 6.66], "O87": [2.82, 10.2, 4.4], "O88": [4.4, 4.49, 7.96], "O89": [2.01, 4.9, 9.48], "O90": [1.53, 2.37, 8.52], "O91": [10.02, 1.42, 2.63], "O92": [5.3, 9.14, 0.75], "O93": [4.32, 7.93, 3.7], "O94": [5.84, 1.42, 7.87], "O95": [7.25, 7.6, 0.01], "O96": [9.37, 3.82, 3.69], "O97": [3.19, 0.66, 10.14], "O98": [7.31, 2.98, 9.57], "O99": [10.65, 9.31, 6.05], "O100": [2.78, 7.21, 8.01], "O101": [6.56, 5.01, 0.49], "O102": [8.53, 5.39, 9.23], "O103": [2.04, 7.79, 5.41], "O104": [9.96, 6.56, 4.15], "Zn105": [8.33, 4.07, 7.97]}}, "gap_in_hse06_ev": 3.7, "gap_in_r2scan_ev": 2.48, "levels": [{"charges": "0/−1", "above_valence_edge_in_hse06_ev": 0.86, "below_conduction_edge_in_hse06_ev": 2.84, "above_valence_edge_in_r2scan_ev": 0.2, "notes_on_hse06": ["Here the spin changes on the atoms beside the Zn, and hardly on the Zn itself."]}], "vertical_levels": [{"from_charge": "0", "to_charge": "−1", "above_valence_edge_in_hse06_ev": 2.93, "below_conduction_edge_in_hse06_ev": 0.76}], "states_in_hse06": [{"charge": "0", "unpaired_electrons": 1, "carriers": "on or beside the defect", "lowest_of_the_charges_tried_at_fermi_levels": "below 0.86 eV", "formation_energy_in_r2scan_ev": 3.01, "bonds_of_the_added_Zn": "O at 1.88, O at 1.94, O at 2.04, O at 2.05, O at 2.22 Å", "atoms_with_most_spin": [{"atom": "O62", "spin": 0.76, "from_the_added_atom_angstrom": 2.1, "bonds": "Ga at 1.86, Zn at 2.05 Å"}, {"atom": "O82", "spin": 0.18, "from_the_added_atom_angstrom": 1.9, "bonds": "Ga at 1.82, Ga at 1.86, Zn at 1.94 Å"}], "other_minima": [{"uncorrected_energy_over_this_in_hse06_ev": 0.43, "unpaired_electrons": 1}], "unpaired_electrons_tried_in_either_method": [1], "starts": {"HSE06": 3, "r²SCAN": 9}, "largest_force_ev_per_angstrom": 0.044, "relaxed_positions_of_atoms_that_moved_over_0.15_angstrom": {"Ga12": [5.46, 4.8, 6.3], "Ga21": [5.64, 3.03, 8.81], "O62": [6.92, 3.72, 6.72], "O82": [9.0, 4.61, 6.27], "O88": [4.64, 4.36, 7.94]}}, {"charge": "−1", "unpaired_electrons": 0, "lowest_of_the_charges_tried_at_fermi_levels": "above 0.86 eV", "formation_energy_in_r2scan_ev": 3.22, "correction_included_in_hse06_ev": 0.19, "bonds_of_the_added_Zn": "O at 1.90, O at 1.92, O at 1.93, O at 2.11 Å", "unpaired_electrons_tried_in_either_method": [0], "starts": {"HSE06": 2, "r²SCAN": 6}, "largest_force_ev_per_angstrom": 0.011}]}